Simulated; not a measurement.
{"formula": "SrPdAlSi2", "space_group": "I-4m2", "property": "electric field gradients and quadrupole couplings", "method": {"name": "r²SCAN", "program": "our DFT code", "known_error": "In our tests on 74 crystals, 83 quadrupole couplings of various elements lay typically 10% from the measured ones, and within 25% four times in five, though small ones can be far off."}, "notes": ["The gradients are for atoms at rest. Vzz is the tensor's principal value of largest size. A coupling is the size of eQVzz/h, for the isotope's tabulated quadrupole moment Q (Stone, IAEA, INDC(NDS)-0833, 2021).", "The gradient at Pd is what is left of large parts that cancel. In our repeats of gradients over 0.3 × 10²¹ V/m² that passed our other checks, our DFT code's and VASP's sizes differed by over a quarter at 3 of 36 sites of Pd and 12 of 55 of Pt."], "caution": "Some of these results are doubtful; see the notes after them.", "values": {"sites": {"Sr": {"Vzz_1e21_V_per_m2": 0.4, "asymmetry": 0.0, "isotope": "87Sr", "quadrupole_coupling_size_MHz": 2.97, "highest_NQR_line_MHz": 0.495}, "Pd": {"Vzz_1e21_V_per_m2": -3.54, "asymmetry": 0.0, "isotope": "105Pd", "quadrupole_coupling_size_MHz": 56.4, "highest_NQR_line_MHz": 16.9}, "Al": {"Vzz_1e21_V_per_m2": -1.36, "asymmetry": 0.0, "Vzz_axis": "along c", "isotope": "27Al", "quadrupole_coupling_size_MHz": 4.81, "highest_NQR_line_MHz": 1.44}, "Si": {"Vzz_1e21_V_per_m2": 1.92, "asymmetry": 0.05}}}, "structure": {"cell": {"a": 4.199, "c": 10.58}, "sites": [["Sr", "2a", 0, 0, 0], ["Pd", "2c", 0, 0.5, 0.25], ["Al", "2d", 0, 0.5, 0.75], ["Si", "4e", 0, 0, 0.3846]], "relaxed_in": "r²SCAN", "starting_structure": "a calculated one from the Alexandria database"}, "ground_state": {"method": "r²SCAN", "program": "our DFT code", "energy_above_hull_meV_per_atom": 9, "magnetic_order": "none"}, "notes_on_the_results": {"notes": ["By Löwdin's projections, Al's p orbital along the axis of Vzz holds 0.74 electrons, and the two across it 0.68 each on average. These counts move charge from anions to cations, so they compare only between sites with like neighbours, and to about 0.03 electron. In our tests an imbalance of under 0.2 electron followed the gradient poorly.", "At Sr, Pd and Si, a coarser mesh of k-points may change the gradient by up to a quarter, or by 0.04 × 10²¹ V/m² where it is small."]}, "run_times": {"this_property": ["Our DFT code, r²SCAN single point with electric field gradients, 2 runs (5 atoms): 14 s (1,944 k-points) and 29 s (4,608 k-points) on 4 vCPUs (AMD EPYC).", "Our DFT code, r²SCAN single point (5 atoms, 972 k-points): 14 s on 4 vCPUs (AMD EPYC).", "Together these used 3.8 vCPU-minutes."]}}